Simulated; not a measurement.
{"formula": "LaPdGa3", "space_group": "Cmcm", "property": "optical response and colour of a metal", "method": {"name": "r²SCAN", "program": "our DFT code", "known_error": "In our tests on 21 metals, its reflectance near 633 nm missed the measured one by 4 percentage points in the median, but by 19 to 28 in copper, TiN and AuAl₂, and in an earlier test by 38 in VN."}, "notes": ["The spectrum is that of independent particles, without local fields or spin–orbit coupling. The free electrons' damping isn't calculated, but taken as 0.1 eV. The transitions between bands are smeared by 0.1 eV, and their lifetimes, which would smooth peaks and dips, are left out.", "A reflectance is a flat surface's at normal incidence, and the colour is that of its mirror reflection in daylight. They and ε are means over polarisations. The film is free-standing and has that mean ε, and the sunlight is AM1.5G. The sphere is far smaller than the wavelength, and a value for a range is a mean over photon energy. The dip is the lowest clear local minimum from 390 to 750 nm, and its place is only rough.", "r²SCAN misplaces the f levels of La, so the transitions from or to them are unreliable.", "The lowest plasmon is taken as the first energy at which ε₁ rises through zero with an ε₂ under 2, or under 5 if that zero is sharp. The strongest peak of energy loss can lie far higher. Over 8 eV ε₁ often grazes zero, so the plasmon can be many eV wide, and another zero could have counted. Its energy hasn't been tested against measurement."], "structure": {"cell": {"a": 6.423, "b": 10.351, "c": 5.939}, "sites": [["La", "4c", 0, 0.2328, 0.25], ["Pd", "4c", 0, 0.9029, 0.25], ["Ga", "4c", 0, 0.6604, 0.25], ["Ga", "8e", 0.2824, 0, 0]], "relaxed_in": "r²SCAN", "starting_structure": "a calculated one from the Alexandria database"}, "values": {"unscreened_plasma_energy_of_free_electrons_eV": 4.43, "least_unscreened_plasma_energy_over_polarisations_eV": 3.99, "polarisation_of_plasmon_and_onset": "along c", "lowest_plasmon_eV": 13.0, "interband_onset_eV": null, "reflectance_percent": {"450 nm": 47, "550 nm": 50, "633 nm": 53, "650 nm": 54}, "permittivity_at_633_nm": {"ε1": -1.3, "ε2": 18}, "dip_in_reflectance": {"wavelength_nm": 460, "reflectance_percent": 47}, "interband_ε2": {"0.5 eV": 53, "0.75 eV": 47, "1 eV": 31, "1.25 eV": 24, "1.5 eV": 22, "2 eV": 18, "3 eV": 15, "5 eV": 8.4}, "plasmonic_quality_−ε1/ε2_at_633_nm": 0.07, "colour_CIELAB": {"L*": 76, "a*": 1, "b*": 4, "C*": 4}, "sunlight_absorbed_by_an_opaque_piece_percent": 42, "daylight_through_a_10_nm_film_percent": 27, "width_of_hyperbolic_range_eV": 0.0, "absorption_of_a_small_sphere_in_water_um2_per_um3": {"400 to 700 nm": 15, "700 to 1350 nm": 5.7}, "mean_interband_ε2_from_800_to_2500_nm": 34}, "ground_state": {"method": "r²SCAN", "program": "our DFT code", "energy_above_hull_meV_per_atom": 0, "magnetic_order": "none"}, "notes_on_the_results": {"notes": ["The free electrons' plasma energy is 4.43 eV (4.0 along a, 4.6 along b and 4.6 along c). The plasmon is given for light polarised along c, where the crystal conducts best. That polarisation's ε₁ first rises through zero at 2.73 eV, but with an ε₂ of 14 that is too damped to count as a plasmon. The lowest zero that is sharp, or has little loss, is the plasmon at 13.00 eV.", "For light polarised along c, the ε₂ of the transitions between bands is already over 1 at 0.3 eV, the lowest energy that is looked at, so no onset is given. A clear window, in which it stays under 1 just above the plasmon, is looked for only where the plasmon lies under 5 eV.", "At 633 nm, by axis, ε is 0.10 + 20i along a, −1.5 + 15i along b and −2.5 + 19i along c. Depending on the polarisation, it reflects 54% along a, 51% along b and 55% along c, a contrast of 4 points.", "The absorption of a small sphere of it in water has no strong, clear peak between 0.5 and 5 eV, but rises to 64 μm² per μm³ by 5 eV. The sphere's plasmon needs ε₁ near −3.5 and a small ε₂.", "From 2.09 eV to 2.72 eV, ε₁ is negative for one polarisation and positive for another, and that is the widest of several such stretches. But to count as hyperbolic it has to be larger in size than ε₂ in both, and no such range is 0.05 eV wide. Within that stretch it comes nearest at 2.32 eV, where ε is −1.0 + 17i along a, 2.7 + 13i along b and −2.8 + 17i along c.", "The remaining notes are on the crystal's structure and ground state.", "An estimate puts this formula's other structure higher. It rests on a stored DFT result in ABINIT's r²SCAN, shifted by a fit to the scale of our DFT code's r²SCAN. Only the shift depends on a structure that a learned potential relaxed."]}, "run_times": {"this_property": ["Our DFT code, r²SCAN single point with independent-particle optics (10 atoms, 300 k-points, 150-point k-mesh for the optics, 162 bands, k·p interpolation between the k-points): 2.5 min on 4 vCPUs (AMD EPYC)."]}}